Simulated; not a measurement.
{"formula": "LiNbO3", "space_group": "R3c", "property": "elastic stiffness", "method": {"name": "r²SCAN, from the stresses under strains of about 1% with the atoms relaxed, at 0 K", "program": "dft", "known_error": "In our tests of r²SCAN on semiconductors and insulators without moments, the bulk modulus was typically 6% from the measured one (167 crystals), and the shear modulus 4%, mostly too high (57)."}, "notes": ["The constants are the independent ones, in Voigt's notation, with x along a and y in the plane of a and b.", "The first three moduli are a polycrystal's, as Hill's means of Reuss's and Voigt's bounds, and they give the sound speeds and the Debye temperature. The hydrostatic bulk modulus is a single crystal's, in the limit of zero pressure. The minimum conductivity is Cahill's estimate of what vibrations alone would carry in the same solid fully disordered, at high temperature, and isn't the crystal's.", "An elastically stable crystal can still have unstable vibrations.", "The remaining notes are on the crystal's structure and ground state.", "In a wide-gap oxide of Ti, V, Nb, Ta, Mo or W, the gap in r²SCAN is typically 0 to 15% below the measured edge of absorption, by our tests."], "values": {"bulk_modulus_GPa": 117, "shear_modulus_GPa": 67.1, "young_modulus_GPa": 169, "poisson_ratio": 0.26, "elastically_stable": true, "elastic_constants_GPa": {"C11": 207, "C12": 61.9, "C13": 68.7, "C33": 240, "C44": 59.1, "C14": 10.9}, "density_g_per_cm3": 4.64, "hydrostatic_bulk_modulus_GPa": 116, "bulk_modulus_bounds_GPa": [116, 117], "shear_modulus_bounds_GPa": [65.8, 68.4], "universal_anisotropy_index": 0.2, "bulk_over_shear_modulus": 1.74, "young_moduli_along_x_y_z_GPa": [174, 174, 205], "linear_compressibilities_along_x_y_z_per_TPa": [3.12, 3.12, 2.38], "longitudinal_sound_speed_km_per_s": 6.66, "transverse_sound_speed_km_per_s": 3.8, "mean_sound_speed_km_per_s": 4.23, "debye_temperature_K": 573, "minimum_lattice_thermal_conductivity_W_per_m_K": 1.6}, "measured": ["The measured elastic constants are C₁₁ = 199.2 GPa, C₁₂ = 54.9 GPa, C₁₃ = 68.2 GPa, C₃₃ = 234.6 GPa and C₄₄ = 59.7 GPa, at constant electric field, at about 296 K, from ultrasonic velocities, on a single crystal of nearly congruent composition (Kushibiki et al., Journal of Applied Physics, 2002).", "The measured elastic constant C₆₆ is 72.1 GPa, on a single crystal (quoted by Kawada et al., arXiv:2504.12752, 2025).", "Crystals usually soften as they warm, so a modulus that is measured at room temperature tends to lie below the true one at 0 K.", "Measured: C11 203 GPa (trigonal, 298 K).", "Measured: C11 203 GPa (single crystal, constant field).", "Measured: C11 203 GPa (single crystal).", "Measured: C12 53 GPa (trigonal, single crystal, 298 K).", "Measured: C12 53 GPa (single crystal).", "Measured: C12 55 GPa (single crystal, 298 K).", "Measured: C13 74.9 GPa (single crystal, congruent composition).", "Measured: C13 75 GPa (single crystal, constant field).", "Measured: C13 75 GPa (single crystal).", "Measured: C33 245 GPa (single crystal, constant field).", "Measured: C44 60 GPa (single crystal, constant field).", "Measured: C44 60 GPa (single crystal).", "Measured: C44 60.1 GPa (trigonal, single crystal, 293 K, ultrasonic).", "Measured: Debye temperature 571 K (from elastic constants, niobium-rich crystal).", "Measured: Debye temperature 572.2 K (298 K, from elastic constants, Hill average from single-crystal elastic constants, ultrasonic pulse).", "Measured: Debye temperature 583 K (4 to 10 K, calorimetric, niobium-rich crystal, heat capacity).", "Measured: Poisson's ratio 0.25.", "Measured: Young's modulus 170 GPa.", "Measured: bulk modulus 112 GPa.", "Measured: bulk modulus 115.4 GPa (single crystal, 298 K, constant E, Reuss value from measured single-crystal elastic constants).", "Measured: density 4.647 g/cm³ (single crystal, congruent composition).", "Measured: density 4700 kg/m³ (single crystal, trigonal 3m).", "Measured: density 4.644 g/cm³ (trigonal, 293 K).", "Measured: longitudinal speed of sound 6570 m/s, or 6.57 km/s.", "Measured: longitudinal speed of sound 7.4 km/s.", "Measured: longitudinal speed of sound 6570 m/s.", "Measured: shear modulus 68 GPa.", "Measured: transverse speed of sound 3.777 km/s (trigonal, single crystal, 293 K, Hill average of single-crystal constants, adiabatic, resonance).", "Measured: transverse speed of sound 3.57 km/s.", "Measured: transverse speed of sound 3600 m/s (single crystal, quasi-shear wave, about 5 deg from Z axis in Y-Z plane)."], "structure": {"cell": {"a": 5.138, "c": 13.885}, "sites": [["Li", "6a", 0, 0, 0], ["Nb", "6a", 0, 0, 0.218], ["O", "18b", 0.0448, 0.3436, 0.281]], "relaxed_in": "r²SCAN", "starting_structure": "a measured one from the Crystallography Open Database"}, "ground_state": {"method": "r²SCAN", "program": "dft", "energy_above_hull_meV_per_atom": 0, "magnetic_order": "none"}, "run_times": {"this_property": ["r²SCAN relaxation in a fixed cell for the elastic constants, 4 runs (10 atoms, 6×6×6 k-mesh, 9 steps): 47 to 70 s each on 16 vCPUs, summing to 3.7 min.", "r²SCAN relaxation in a fixed cell for the elastic constants (10 atoms, 6×6×6 k-mesh, 1 step): 6 s on 4 vCPUs (AMD EPYC).", "Together these used 60 vCPU-minutes."]}}